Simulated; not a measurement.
{"formula": "Rh2S3", "space_group": "Pbcn", "property": "relaxed structure and ground state", "method": {"name": "optB86b-vdW", "program": "VASP 6.6.1", "in_general": "The crystal is relaxed with density functional theory in VASP, a plane-wave PAW code, using optB86b-vdW, a nonlocal van der Waals functional, with spin. DFT starts from a learned potential's guess (PET-MAD or PET-OMat) where that lies near the starting structure, and from the starting structure too where the guess goes far. A few collinear magnetic orders are tried wherever a moment survives, and the relaxation keeps the starting symmetry unless such an order lowers it. All this is at 0 K, for perfectly ordered crystals, without zero-point energy, spin–orbit coupling or a Hubbard U. VASP gives the energies, forces and stresses, and our own optimiser moves the atoms and the cell, with the stress corrected for the finite cutoff."}, "structure": {"cell": {"a": 8.499, "b": 6.011, "c": 6.156}, "sites": [["Rh", "8d", 0.1073, 0.2486, 0.0325], ["S", "4c", 0, 0.5472, 0.25], ["S", "8d", 0.1516, 0.1094, 0.3933]], "relaxed_in": "optB86b-vdW", "starting_structure": "a measured one from the Crystallography Open Database", "before_relaxation": {"space_group": "Pbcn", "cell": {"a": 8.462, "b": 5.985, "c": 6.138}, "sites": [["Rh", "8d", 0.1065, 0.2483, 0.0338], ["S", "4c", 0, 0.5475, 0.25], ["S", "8d", 0.1518, 0.1094, 0.393]]}}, "values": {"volume_Å3_per_atom": 15.72, "density_g_per_cm3": 6.38, "formation_energy_eV_per_atom": -0.562, "band_gap_eV": 0.23, "least_direct_gap_eV": 0.23, "magnetic_order": "none"}, "measured": ["Measured at an unlisted temperature: a = 8.462 Å, b = 5.985 Å and c = 6.138 Å (Parthé et al., Acta Crystallographica, 1967; COD 9007492). The relaxed volume is 1.2% larger. In the measured cell, the relaxed fractional coordinates put every atom within 0.02 Å of its measured place."], "notes_on_the_results": {"notes": ["Relaxed Rh₂S₃: space group Pbcn, 20 atoms in the primitive cell, 15.72 Å³ per atom, 6.38 g/cm³", "Neighbours: Rh has 6 S at 2.32 to 2.42 Å [RhS₆ octahedron, angles 79 to 109°]. S1 has 4 Rh (2 at 2.32 and 2 at 2.42 Å). S2 has 4 Rh (1 at 2.35, 1 at 2.38 and 2 at 2.40 Å). The shortest Rh–Rh distance is 3.24 Å.", "Formation energy: −0.562 eV per atom, from fcc Rh (space group Fm-3m) and orthorhombic S₈ (space group Fddd).", "Magnetism: no moments survive from a start with parallel spins.", "Band gap (optB86b-vdW): 0.23 eV, direct, at Γ. The conduction bands are as low at a point near k = (0, 0.14, 0), to within 0.01 eV. Here k is in the reciprocal axes of the conventional cell."]}, "run_times": {"this_calculation": ["VASP, optB86b-vdW single point, 3 runs (20 atoms): from 77 s (72 k-points) to 1.9 min (64 k-points) on 32 vCPUs, summing to 4.4 min.", "The learned potential PET-OMat, finite-difference Hessian to precondition DFT's relaxation (20 atoms): 10 s on 4 vCPUs (Intel Xeon).", "VASP, optB86b-vdW relaxation (20 atoms, 36 k-points, 5 steps): 4.6 min on 32 vCPUs (AMD EPYC).", "VASP, optB86b-vdW single point with band energies (20 atoms, 72 k-points, bands at 113 k-points): 4.7 min on 32 vCPUs (Intel Xeon).", "Together these used 7.3 vCPU-hours."]}}